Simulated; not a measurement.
{"formula": "FePdPt2", "space_group": "P4/mmm", "property": "optical response and colour of a metal", "method": {"name": "r²SCAN", "program": "dft", "known_error": "In our tests on 21 metals, its reflectance near 633 nm missed the measured one by 4 percentage points in the median, but by 19 to 28 in copper, TiN and AuAl₂, and in an earlier test by 38 in VN."}, "notes": ["The spectrum is that of independent particles, without local fields or spin–orbit coupling. The free electrons' damping isn't calculated, but taken as 0.1 eV. The transitions between bands are smeared by 0.1 eV, and their lifetimes, which would smooth peaks and dips, are left out.", "A reflectance is a flat surface's at normal incidence, and the colour is that of its mirror reflection in daylight. They and ε are means over polarisations. The film is free-standing and has that mean ε, and the sunlight is AM1.5G. The sphere is far smaller than the wavelength, and a value for a range is a mean over photon energy.", "These are the figures of the magnetic order that is given, and can change much with that order. The plasma energy and colour can be far off if the moments are false.", "The lowest plasmon is taken as the first energy at which ε₁ rises through zero with an ε₂ under 2, or under 5 if that zero is sharp.", "The remaining notes are on the crystal's structure and ground state.", "r²SCAN can give a metal moments that are too large, or that the real one lacks, and can choose the wrong order."], "caution": "The crystal's structure or ground state is in some doubt; see the notes after the results.", "values": {"unscreened_plasma_energy_of_free_electrons_eV": 7.03, "least_unscreened_plasma_energy_over_polarisations_eV": 4.8, "polarisation_of_plasmon_and_onset": "across c", "lowest_plasmon_eV": null, "interband_onset_eV": null, "reflectance_percent": {"450 nm": 66, "550 nm": 68, "633 nm": 71, "650 nm": 72}, "permittivity_at_633_nm": {"ε1": -16, "ε2": 26}, "interband_ε2": {"0.5 eV": 54, "0.75 eV": 39, "1 eV": 47, "1.25 eV": 37, "1.5 eV": 33, "2 eV": 24, "3 eV": 13, "5 eV": 5.5}, "plasmonic_quality_−ε1/ε2_at_633_nm": 0.63, "colour_CIELAB": {"L*": 86, "a*": 1, "b*": 2, "C*": 2}, "sunlight_absorbed_by_an_opaque_piece_percent": 28, "daylight_through_a_10_nm_film_percent": 17, "width_of_hyperbolic_range_eV": 0.0, "absorption_of_a_small_sphere_in_water_um2_per_um3": {"400 to 700 nm": 12, "700 to 1350 nm": 3.1}, "mean_interband_ε2_from_800_to_2500_nm": 41}, "structure": {"cell": {"a": 2.741, "c": 7.73}, "sites": [["Fe", "1a", 0, 0, 0], ["Pd", "1b", 0, 0, 0.5], ["Pt", "2h", 0.5, 0.5, 0.2334]], "relaxed_in": "r²SCAN", "starting_structure": "a calculated one from the Alexandria database"}, "ground_state": {"method": "r²SCAN", "program": "dft", "energy_above_hull_meV_per_atom": 0, "magnetic_order": "ferromagnetic", "kind_of_order_is_decided_in_this_method": false}, "notes_on_the_results": {"notes": ["The free electrons' plasma energy is 7.03 eV (7.9 across c and 4.8 along c). The plasmon is given for light polarised across c, where the crystal conducts best. That polarisation's ε₁ first rises through zero at 7.90 eV, but with an ε₂ of 3.3 that is too damped to count as a plasmon. With such a loss a zero counts only if its width is under a fifth of its energy, and this one's width is more than that energy. That polarisation has no plasmon up to 24 eV.", "For light polarised across c, the ε₂ of the transitions between bands is already over 1 at 0.3 eV, the lowest energy that is looked at, so no onset is given.", "At 633 nm, depending on the polarisation, it reflects 72% across c and 70% along c, a contrast of 2 points.", "The absorption of a small sphere of it in water has no strong, clear peak between 0.5 and 5 eV, but rises to 95 μm² per μm³ by 5 eV. The sphere's plasmon needs ε₁ near −3.5 and a small ε₂.", "From 7.31 eV to 7.89 eV, ε₁ is negative for one polarisation and positive for another, and that is the widest of several such stretches. But to count as hyperbolic it has to be larger in size than ε₂ in both, and no such range is 0.05 eV wide. Within that stretch it comes nearest at 7.40 eV, where ε is −0.12 + 3.3i across c and 0.12 + 3.2i along c.", "The remaining notes are on the crystal's structure and ground state.", "The magnetic order is undecided, since the lowest states are too close to rank with confidence."]}, "run_times": {"this_property": ["r²SCAN single point with independent-particle optics (4 atoms, 3,456 k-points, 78 bands, k·p interpolation between the k-points, spin-polarised): 3.3 min on 4 vCPUs (AMD EPYC)."]}}